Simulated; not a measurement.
{"formula": "Sr11In3Ga4", "space_group": "Fm-3m", "property": "phonon spectrum", "method": {"name": "harmonic phonons by finite displacements in r²SCAN", "program": "The DFT code for the forces and phonopy 4.13 for the interpolation, with our own scripts for the force constants and sums", "known_error": "In our tests on crystals that r²SCAN makes magnetic metals, the highest optical frequency at Γ, without any longitudinal shift, was typically 4% from the measured one and at worst 19% (12 crystals), but it gave a stable ferromagnet (hcp Co) a large imaginary mode in two programs."}, "notes": ["Its magnetic state has less symmetry than its space group, as has any distortion that comes with it, which can split modes, and where it makes two kinds of one named point, the softer is listed.", "The electrons are smeared by 0.15 eV, which weakens any anomaly that comes from the Fermi surface.", "The sums over the modes are given whether or not the crystal survives to each temperature, and leave out anharmonicity, thermal expansion, the electrons' part and the spins' part.", "The k-points can move a metal's low modes far: in our tests a denser mesh raised one by half in one metal, and made a large imaginary one real in another.", "The spectrum is that of this magnetic state, and weak moments that the real metal lacks could hide an instability.", "An instability that the Fermi surface causes between the calculated wavevectors could be missed, as could a weak one to a uniform strain.", "The Debye temperature is that of a Debye spectrum with the same mean frequency, and can lie far from the usual one, which rests on the sound waves."], "caution": "The crystal's structure or ground state is in some doubt; see the notes after the results.", "values": {"has_imaginary_modes": false, "highest_frequency_cm-1": 198, "optical_frequencies_at_gamma_cm-1": [27, 29, 29, 40, 41, 47, 47, 47, 49, 49, 49, 54, 54, 54, 58, 58, 58, 64, 64, 64, 66, 66, 67, 67, 67, 68, 68, 68, 69, 69, 69, 72, 74, 74, 74, 78, 78, 78, 81, 81, 81, 81, 81, 81, 87, 87, 87, 87, 87, 88, 90, 90, 94, 94, 94, 94, 96, 96, 96, 96, 97, 97, 98, 98, 98, 99, 100, 102, 102, 102, 103, 104, 105, 106, 106, 106, 107, 107, 107, 108, 108, 108, 110, 110, 110, 112, 114, 116, 116, 116, 119, 119, 119, 131, 132, 132, 132, 148, 148, 148, 150, 150, 150, 196, 198], "dispersion_cm-1": {"(ζ, 0, 0)": {"ζ = 0": [0, 0, 0, 27, 29, 29, 40, 41, 47, 47, 47, 49, 49, 49, 54, 54, 55, 57, 57, 58, 64, 64, 64, "…", 148, 150, 150, 150, 196, 198], "ζ = 1/2*": [20, 20, 30, 30, 31, 36, 38, 44, 45, 47, 48, 49, 49, 51, 54, 54, "…", 148, 150, 150, 150, 197, 198], "ζ = 1*": [32, 32, 36, 37, 38, 38, 39, 43, 44, 45, 48, 50, 53, 53, 54, "…", 149, 149, 150, 197, 197]}, "(ζ, ζ, 0)": {"ζ = 0": [0, 0, 0, 27, 29, 29, 40, 41, 47, 47, 47, 49, 49, 49, 54, 54, 55, 57, 57, 58, 64, 64, 64, "…", 148, 150, 150, 150, 196, 198], "ζ = 1/2*": [21, 28, 30, 34, 38, 39, 40, 44, 45, 45, 45, 46, 54, 54, 55, "…", 149, 149, 150, 197, 197], "ζ = 1*": [32, 32, 34, 37, 37, 40, 40, 43, 43, 47, 48, 51, 52, 52, 53, 53, 56, 57, 60, 62, 62, "…", 148, 148, 149, 149, 150, 197, 198]}, "(ζ, ζ, ζ)": {"ζ = 0": [0, 0, 0, 27, 29, 29, 40, 41, 47, 47, 47, 49, 49, 49, 54, 54, 55, 57, 57, 58, 64, 64, 64, "…", 148, 150, 150, 150, 196, 198], "ζ = 1/4*": [15, 15, 29, 29, 29, 38, 39, 40, 45, 46, 48, 48, 53, 53, 53, 54, "…", 150, 150, 150, 197, 198], "ζ = 1/2*": [26, 27, 28, 28, 33, 35, 44, 45, 48, 49, 50, 54, 55, 55, 55, "…", 148, 148, 149, 149, 150, 197, 197]}}, "density_of_states": {"bin_width_cm-1": 10, "percent_of_modes": [0, 0, 2, 4, 5, 7, 10, 14, 13, 9, 13, 11, 2, 4, 5, 0, 0, 0, 0, 2]}, "mean_frequency_cm-1": 89, "mean_frequency_by_element_cm-1": {"Sr": 85, "In": 71, "Ga": 115}, "debye_temperature_of_the_mean_frequency_K": 171, "widest_gap_cm-1": 46, "branch_groups": [{"branches": 96, "range_cm-1": [0, 122], "kinetic_energy_percent": {"Sr": 67, "In": 19, "Ga": 14}}, {"branches": 4, "range_cm-1": [131, 133], "kinetic_energy_percent": {"Ga": 86, "Sr": 14}}, {"branches": 6, "range_cm-1": [147, 150], "kinetic_energy_percent": {"Ga": 86, "Sr": 14}}, {"branches": 2, "range_cm-1": [196, 198], "kinetic_energy_percent": {"Ga": 98}}], "zero_point_energy_meV_per_atom": 16.6, "vibrational_free_energy_meV_per_atom": {"50 K": 15, "100 K": 6, "200 K": -26, "298 K": -70, "600 K": -250, "1000 K": -550}, "vibrational_entropy_J_per_K_mol_atoms": {"50 K": 9.4, "100 K": 22.4, "200 K": 38.4, "298 K": 48.1, "600 K": 65.3, "1000 K": 78.0}, "isochoric_heat_capacity_J_per_K_mol_atoms": {"50 K": 15.0, "100 K": 21.5, "200 K": 24.0, "298 K": 24.5, "600 K": 24.8, "1000 K": 24.9}, "isochoric_specific_heat_at_298_K_J_per_g_K": 0.278, "mean_on_site_force_constant_N_per_m": {"Sr": 41, "In": 38, "Ga": 61}, "rms_displacement_along_one_axis_at_298_K_Å": {"Sr": 0.138, "In": 0.137, "Ga": 0.122}, "rms_displacement_along_one_axis_at_0_K_Å": {"Sr": 0.051, "In": 0.048, "Ga": 0.05}}, "structure": {"cell": {"a": 17.367}, "sites": [["Sr", "4a", 0, 0, 0], ["Sr", "4b", 0.5, 0.5, 0.5], ["Sr", "32f", 0.3667, 0.3667, 0.3667], ["Sr", "48h", 0, 0.1693, 0.1693], ["In", "24e", 0.2809, 0, 0], ["Ga", "32f", 0.1947, 0.1947, 0.1947]], "relaxed_in": "r²SCAN", "starting_structure": "a calculated one from the Materials Project"}, "ground_state": {"method": "r²SCAN", "program": "dft", "energy_above_hull_meV_per_atom": 5, "magnetic_order": "antiferromagnetic"}, "notes_on_the_results": {"notes": ["The force constants are from frozen waves at Γ alone, on a superlattice that is at least 12 Å across.", "No wave that doubles the cell was calculated.", "The forces are those of its calculated antiferromagnetic order at 0 K.", "The dispersion's lines are in the reciprocal axes of the conventional cell, and run from Γ up to the wave that doubles the primitive cell. A point with * is interpolated, which is least sure for the lowest branches, and can make a real mode imaginary. The moments make some equivalent directions unlike. Each line is only one of those, and its indices don't say which. Only the lowest and the highest modes are listed, and … stands for the rest.", "The remaining notes are on the crystal's structure and ground state.", "DFT often gives a metal weak moments that the real one lacks, so this one's may not be real."]}, "run_times": {"this_property": ["r²SCAN single point (72 atoms, 32 k-points, spin-polarised): 4.7 min on 16 vCPUs (AMD EPYC).", "r²SCAN single point, 22 runs (72 atoms, 32 k-points, spin-polarised): 12 to 17 min each on 32 vCPUs, summing to 5.2 h.", "phonopy, phonon spectrum and thermal properties from given force constants (36 atoms): 3 s on 4 vCPUs (AMD EPYC).", "phonopy, phonon density of states from given force constants (36 atoms): 2 s on 4 vCPUs (AMD EPYC).", "phonopy, phonon dispersion from given force constants (36 atoms): 2 s on 4 vCPUs (AMD EPYC).", "Together these used 166 vCPU-hours."]}}